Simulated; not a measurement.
{"formula": "WO2", "space_group": "Pnma", "property": "Bader charges", "method": {"name": "r²SCAN+U (U = 3 eV on W), with Bader's analysis of the density", "program": "our DFT code", "known_error": "In our tests on over 100 crystals, our DFT code's and VASP's mean charges of an element differed by 0.01 e in the median, and by about 0.3 e at most, in perchlorates, where our DFT code's match a calculation with all the electrons."}, "notes": ["Sites are numbered by element in the order of the structure's list, and are given only where an element's atoms differ by 0.05 e or more.", "A Bader charge is not an oxidation state: in a salt it's usually smaller, and in an alloy it also counts how the atoms share the space.", "Our own script averages the atoms' charges, and gives any maximum of the density on a bond between two like atoms of a non-metal or metalloid to those atoms.", "The values leave out spin–orbit coupling.", "The remaining notes are on the crystal's structure and ground state.", "A real form can lie above another if it is made at high pressure or temperature. DFT can also misrank two forms, as r²SCAN puts rutile above anatase, and hcp Co above bcc.", "A U works against bonds between atoms of Mo or W, and favours moments in their place. There are such bonds in this crystal, whose energy above the hull may therefore be much too high, unless the competing phases have them too.", "In our tests on oxides, the gap in r²SCAN with a U missed measured ones by 0.5 eV on average, and was about as often too wide as too narrow."], "caution": "The crystal's structure or ground state is in some doubt; see the notes after the results.", "structure": {"cell": {"a": 9.709, "b": 8.457, "c": 4.787}, "sites": [["W", "4c", 0.1349, 0.25, 0.0212], ["W", "8d", 0.134, 0.6012, 0.5069], ["O", "4c", 0.2943, 0.25, 0.3053], ["O", "4c", 0.4592, 0.25, 0.7458], ["O", "8d", 0.0441, 0.0865, 0.279], ["O", "8d", 0.1991, 0.0722, 0.777]], "relaxed_in": "r²SCAN+U (U = 3 eV on W)", "starting_structure": "a calculated one from the Open Quantum Materials Database"}, "values": {"mean_charges_e": {"W": 2.35, "O": -1.18}, "charges_of_unlike_sites_e": {"O1": -1.05, "O2": -1.16, "O3": -1.24, "O4": -1.18}, "mean_basin_volumes_Å3": {"W": 10.2, "O": 11.3}}, "ground_state": {"method": "r²SCAN+U", "program": "our DFT code", "energy_above_hull_meV_per_atom": 70, "magnetic_order": "none"}, "notes_on_the_results": {"notes": ["The remaining notes are on the crystal's structure and ground state.", "The crystal lies 70 meV per atom above another structure of this formula, one from the Materials Project in space group P4_2/mnm.", "One compound that might be among its lowest competing phases, W₈O₂₁ (from the Materials Project, space group Pbam, with 116 atoms in its primitive cell), went uncalculated, so the energy above the hull may be too low.", "The lowest calculated mixture of competing phases rests on the fitted energy of W, with which that metal's compounds are usually off by 0.1 eV for each of its atoms, and seldom by over 0.3. Alloys and other metal-rich compounds of W are left out in r²SCAN+U, and one of them might lower the mixture."]}, "run_times": {"this_property": ["Our DFT code, r²SCAN+U single point with Bader charges (36 atoms, 108 k-points): 17 s on 16 vCPUs (AMD EPYC)."]}}